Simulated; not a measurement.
{"formula": "CoF2", "space_group": "P4_2/mnm", "property": "band gap", "method": {"name": "HSE06, without phonons or spin–orbit coupling", "program": "dft", "known_error": "In our tests on 44 magnetic insulators of 3d metals, HSE06 missed the measured gap, mostly an edge of absorption, by 0.7 eV on average, and was usually too wide."}, "notes": ["Excitations within a partly filled d shell can absorb light far below this gap.", "The remaining notes are on the crystal's structure and ground state.", "r²SCAN+U can choose the wrong magnetic order, or give one to a crystal that really has none."], "values": {"band_gap_eV": 5.02, "gap_type": "indirect, but nearly direct", "valence_top_at": "Z", "conduction_bottom_at": "A", "least_direct_gap_eV": 5.04, "least_direct_gap_at": "R", "sizes_of_the_largest_moments_within_atomic_spheres_μB": {"Co": 2.65}}, "measured": ["Measured: ordered moment 2.57 μB (for Co, at a low temperature).", "Measured: ordered moment 2.57 μB (rutile, powder, for Co, neutron diffraction)."], "structure": {"cell": {"a": 4.684, "c": 3.2}, "sites": [["Co", "2a", 0, 0, 0], ["F", "4f", 0.3046, 0.3046, 0]], "relaxed_in": "r²SCAN+U (U = 2.3 eV on Co)", "starting_structure": "a measured one from the Crystallography Open Database"}, "ground_state": {"method": "r²SCAN+U", "program": "dft", "energy_above_hull_meV_per_atom": 0, "band_gap_eV": 3.84, "magnetic_order": "antiferromagnetic"}, "run_times": {"this_property": ["HSE06 single point with band energies (6 atoms, 64 k-points, bands at 3 k-points, spin-polarised): 16 s on 16 vCPUs (AMD EPYC)."]}}